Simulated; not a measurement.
{"formula": "EuYPd2", "space_group": "Amm2", "property": "electric field gradients and quadrupole couplings", "method": {"name": "r²SCAN", "program": "our DFT code", "known_error": "In our tests on 74 crystals, none a known magnet or with a U, 83 quadrupole couplings lay typically 10% from the measured ones, but small ones can be far off, and in four salts with nearly degenerate d orbitals Fe's Mössbauer splittings were mostly 1.6 to 3 times too large."}, "notes": ["The gradients are for atoms at rest. Vzz is the tensor's principal value of largest size. A coupling is the size of eQVzz/h, for the isotope's tabulated quadrupole moment Q (Stone, IAEA, INDC(NDS)-0833, 2021). A site's number counts its element's sites in the structure's order.", "Spin–orbit coupling is left out, which can move the gradients at and beside Eu. In our tests it moved some heavy elements' by next to nothing, and Bi's in Bi₂Se₃ by over half.", "We haven't compared a gradient at Eu with measurement, so the known error doesn't cover it.", "The gradients are those of the magnetic state, whose order, uneven filling of the orbitals or slight distortion can give a site a gradient or an asymmetry that the structure's symmetry forbids. Where it makes a site's atoms differ, the largest is given. An NQR line leaves out the hyperfine field of that order, which would split it.", "The remaining notes are on the crystal's structure and ground state.", "r²SCAN puts Eu's filled 4f levels too high, which narrows the gap of a compound of divalent Eu or closes it, and its volume can be 5% too small. It also binds trivalent Eu too weakly, by about 0.6 eV for each Eu atom beyond its usual error, in our test against measurement.", "r²SCAN can choose the wrong magnetic order in a metal."], "caution": "Some of these results are doubtful; see the notes after them.", "values": {"sites": {"Eu": {"Vzz_1e21_V_per_m2": 2.11, "asymmetry": 0.06, "Vzz_axis": "along b", "isotope": "151Eu", "quadrupole_coupling_size_MHz": 46.0, "highest_NQR_line_MHz": 13.8}, "Y": {"Vzz_1e21_V_per_m2": 1.88, "asymmetry": 0.91}, "Pd1": {"Vzz_1e21_V_per_m2": -4.6, "asymmetry": 0.81, "isotope": "105Pd", "quadrupole_coupling_size_MHz": 73.4, "highest_NQR_line_MHz": 20.0}, "Pd2": {"Vzz_1e21_V_per_m2": 6.22, "asymmetry": 0.38, "isotope": "105Pd", "quadrupole_coupling_size_MHz": 99.3, "highest_NQR_line_MHz": 29.0}}}, "structure": {"cell": {"a": 4.441, "b": 3.876, "c": 10.91}, "sites": [["Eu", "2a", 0, 0, 0], ["Y", "2b", 0.5, 0, 0.276], ["Pd", "2a", 0, 0, 0.7254], ["Pd", "2b", 0.5, 0, 0.5607]], "relaxed_in": "r²SCAN", "starting_structure": "a calculated one from the Open Quantum Materials Database"}, "ground_state": {"method": "r²SCAN", "program": "our DFT code", "energy_above_hull_meV_per_atom": 26, "magnetic_order": "antiferromagnetic", "kind_of_order_is_decided_in_this_method": false}, "notes_on_the_results": {"notes": ["The gradient at Pd1 and Pd2 is what is left of large parts that cancel. In our repeats of gradients over 0.3 × 10²¹ V/m² that passed our other checks, our DFT code's and VASP's sizes differed by over a quarter at 3 of 36 sites of Pd and 12 of 55 of Pt.", "At Y, Pd1 and Pd2, a coarser mesh of k-points may change the gradient by up to a quarter, or by 0.04 × 10²¹ V/m² where it is small.", "Where the asymmetry is near 1, Vzz's sign and axis say little.", "The remaining notes are on the crystal's structure and ground state.", "Another structure of this formula, one from Alexandria in space group P4/mmm, lies 8 meV per atom below the crystal.", "The magnetic order is undecided, since the lowest states are too close to rank with confidence."]}, "run_times": {"this_property": ["Our DFT code, r²SCAN single point with electric field gradients, 2 runs (8 atoms, spin-polarised): 2.3 min (1,029 k-points) and 4.4 min (2,304 k-points) on 16 vCPUs (Intel Xeon)."]}}